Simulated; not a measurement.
{"formula": "SrZnSn", "space_group": "P6_3/mmc", "property": "electric field gradients and quadrupole couplings", "method": {"name": "r²SCAN", "program": "dft", "known_error": "In our tests on 74 crystals, 83 quadrupole couplings of various elements lay typically 10% from the measured ones, and within 25% four times in five, though small ones can be far off."}, "notes": ["The gradients are for atoms at rest. Vzz is the tensor's principal value of largest size. A coupling is the size of eQVzz/h, for the isotope's tabulated quadrupole moment Q (Stone, IAEA, INDC(NDS)-0833, 2021).", "Spin–orbit coupling is left out, which can move the gradients at and beside Sn. In our tests it moved some heavy elements' by next to nothing, and Bi's in Bi₂Se₃ by over half."], "caution": "Some of these results are doubtful; see the notes after them.", "values": {"sites": {"Sr": {"Vzz_1e21_V_per_m2": -0.15, "asymmetry": 0.0, "isotope": "87Sr", "quadrupole_coupling_size_MHz": 1.13, "highest_NQR_line_MHz": 0.188}, "Zn": {"Vzz_1e21_V_per_m2": 9.96, "asymmetry": 0.0, "Vzz_axis": "along c", "isotope": "67Zn", "quadrupole_coupling_size_MHz": 29.4, "highest_NQR_line_MHz": 8.81}, "Sn": {"Vzz_1e21_V_per_m2": -4.53, "asymmetry": 0.0}}}, "structure": {"cell": {"a": 4.609, "c": 9.204}, "sites": [["Sr", "2a", 0, 0, 0], ["Zn", "2c", "1/3", "2/3", 0.25], ["Sn", "2d", "1/3", "2/3", 0.75]], "relaxed_in": "r²SCAN", "starting_structure": "a calculated one from the Open Quantum Materials Database"}, "ground_state": {"method": "r²SCAN", "program": "dft", "energy_above_hull_meV_per_atom": 0, "magnetic_order": "none"}, "notes_on_the_results": {"notes": ["At Sr and Sn, a coarser mesh of k-points may change the gradient by up to a quarter, or by 0.04 × 10²¹ V/m² where it is small.", "The remaining notes are on the crystal's structure and ground state.", "The crystal's relaxation began in space group P6_3mc with 6 atoms in the primitive cell, and ended within 0.03 Å of the higher symmetry of space group P6_3/mmc.", "Learned potentials relaxed some other structures of this formula and put them higher, and DFT didn't calculate them, so one may still be lower."]}, "run_times": {"this_property": ["r²SCAN single point with electric field gradients (6 atoms, 2,916 k-points): 12 s on 16 vCPUs (AMD EPYC).", "r²SCAN single point with electric field gradients (6 atoms, 1,372 k-points): 22 s on 4 vCPUs (AMD EPYC).", "Together these used 4.7 vCPU-minutes."]}}